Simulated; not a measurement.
{"formula": "LiAlSi2O6", "space_group": "P2_1/c", "property": "band gap", "method": {"name": "HSE06, without phonons or spin–orbit coupling, but for the values that name the coupling", "program": "dft"}, "notes": ["Coordinates of k are in the reciprocal axes of the conventional cell."], "values": {"band_gap_eV": 7.55, "gap_type": "indirect", "valence_top_at": "zone-boundary point k = (0.5, 0, 0)", "conduction_bottom_at": "Γ", "least_direct_gap_eV": 7.59, "least_direct_gap_at": "Γ", "band_gap_with_spin_orbit_eV": 7.55}, "structure": {"cell": {"a": 9.076, "b": 8.437, "c": 5.166, "beta": 102.69}, "sites": [["Li", "4e", 0.2485, 0.0136, 0.4824], ["Al", "4e", 0.2499, 0.6548, 0.4784], ["Si", "4e", 0.0484, 0.1577, 0.8086], ["Si", "4e", 0.453, 0.1574, 0.2249], ["O", "4e", 0.1079, 0.2195, 0.1113], ["O", "4e", 0.1219, 0.5108, 0.2761], ["O", "4e", 0.1375, 0.669, 0.7565], ["O", "4e", 0.3616, 0.67, 0.2023], ["O", "4e", 0.3826, 0.515, 0.6721], ["O", "4e", 0.3912, 0.2211, 0.48]], "relaxed_in": "r²SCAN", "starting_structure": "a calculated one from the Materials Project"}, "ground_state": {"method": "r²SCAN", "program": "dft", "energy_above_hull_meV_per_atom": 7, "band_gap_eV": 6.46, "magnetic_order": "none"}, "notes_on_the_results": {"notes": ["Spin–orbit coupling doesn't change the gap in r²SCAN on this structure, and so is taken not to change HSE06's."], "on_the_method": {"known_error": "In our tests on 19 crystals other than halides to which it gave over 6 eV, HSE06 missed the measured gap, mostly an edge of absorption, by 0.65 eV on average, and was usually too narrow."}}, "run_times": {"this_property": ["HSE06 single point with band energies (40 atoms, 16 k-points, bands at 4 k-points): 21 s on 16 vCPUs (AMD EPYC).", "r²SCAN+SOC single point with band energies (40 atoms, 24 k-points, with a search for the band edges over many further k-points): 24 s on 16 vCPUs (AMD EPYC).", "Together these used 12 vCPU-minutes.", "Of these, the runs added for a study of the band edges with spin–orbit coupling (methods run: r²SCAN+SOC) used 6.4 vCPU-minutes.", "A calculation may also rest on runs that weren't added for it."]}}